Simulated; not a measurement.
{"formula": "ZnAs2F8", "space_group": "C2/c", "property": "effective masses", "method": {"name": "r²SCAN+rVV10 without spin–orbit coupling or phonons, as the bare bands' conductivity masses, averaged over each edge's carriers at 300 K", "program": "The DFT code and BoltzTraP2 26.3.1", "known_error": "We have no test on bands as narrow as its holes', whose masses depend strongly on the functional, and whose real carriers often hop as small polarons, while in our tests the electrons' masses of 12 semiconductors were 8% off HSE06's."}, "notes": ["The layers lie in the bc plane.", "A carrier's mass is the harmonic mean over directions.", "The distance to the next band is the least at one k-point, among the states within 0.1 eV of the edge.", "Coordinates of k are in the reciprocal axes of the conventional cell.", "The remaining notes are on the crystal's structure and ground state.", "The gap of a halide in r²SCAN+rVV10 is typically 25 to 35% too narrow, by our tests."], "structure": {"cell": {"a": 11.529, "b": 5.706, "c": 10.209, "beta": 113.14}, "sites": [["Zn", "4e", 0, 0.1731, 0.25], ["As", "8f", 0.1281, 0.3313, 0.6191], ["F", "8f", 0.0356, 0.357, 0.9304], ["F", "8f", 0.088, 0.1204, 0.4623], ["F", "8f", 0.1249, 0.1011, 0.7378], ["F", "8f", 0.1314, 0.3976, 0.2584]], "relaxed_in": "r²SCAN+rVV10", "starting_structure": "a calculated one from the Alexandria database"}, "values": {"electron_mass_mₑ": 1.2, "electron_masses_by_direction_mₑ": {"along b": 0.7, "at 8° from c": 1.1, "at 8° from the normal to the bc plane": 9.4}, "electron_mass_within_layers_mₑ": 0.85, "electron_density_of_states_mass_mₑ": 1.7, "effective_density_of_conduction_states_at_300_K_per_cm3": 5.8e+19, "conduction_bottom_at": "zone-boundary point k = (1, 0, 0)", "distance_to_the_next_conduction_band_eV": 0.41, "hole_mass_mₑ": 6.9, "hole_masses_by_direction_mₑ": {"along b": 3.9, "at 10° from the normal to the ab plane": 8.0, "at 10° from a": 18}, "hole_mass_within_layers_mₑ": 5.3, "hole_density_of_states_mass_mₑ": 11, "effective_density_of_valence_states_at_300_K_per_cm3": 9.4e+20, "valence_top_at": "zone-boundary point k = (1, 0, 0)", "distance_to_the_next_valence_band_eV": 0.0}, "ground_state": {"method": "r²SCAN+rVV10", "program": "dft", "energy_above_hull_meV_per_atom": 97, "magnetic_order": "none"}, "run_times": {"this_property": ["r²SCAN+rVV10 single point with band energies, 6 runs (22 atoms, 30 k-points): from 8 s (bands at 36 k-points) to 33 s (bands at 286 k-points) on 16 vCPUs (AMD EPYC), summing to 2.0 min.", "BoltzTraP2, band interpolation and Boltzmann transport (22 atoms, 6 bands, 608 irreducible k-points): 25 s on 4 vCPUs (AMD EPYC).", "Together these used 34 vCPU-minutes."]}}